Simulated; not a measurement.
{"formula": "Zr2OsPtSb2", "space_group": "I-42d", "property": "spin–orbit splittings at the band edges", "method": {"name": "r²SCAN with spin–orbit coupling", "program": "dft", "known_error": "In our tests on 11 semiconductors with no atom heavier than tellurium, r²SCAN's split-off energies were typically 5% under the measured ones (in Carrier and Wei, arXiv:cond-mat/0403409), while its gaps are usually too narrow, and its spin splittings have had only one test against measurement (Sakano et al., arXiv:1205.3005)."}, "notes": ["The bands, and so the gap, were made self-consistent with spin–orbit coupling, with no atom moved.", "Coordinates of k are in the reciprocal axes of the conventional cell.", "The remaining notes are on the crystal's structure and ground state.", "The gap in r²SCAN is typically 20 to 30% too narrow, by our tests."], "values": {"r²SCAN_gap_without_the_coupling_eV": 1.44, "r²SCAN_gap_with_the_coupling_eV": 1.38, "valence_top_at": "Γ", "conduction_bottom_at": "near k = (0, 0, 0.67)", "valence_spin_splitting_meV": 0, "conduction_spin_splitting_meV": 0}, "structure": {"cell": {"a": 6.363, "c": 12.701}, "sites": [["Zr", "8d", 0.249, 0.25, 0.125], ["Os", "4a", 0, 0, 0], ["Pt", "4b", 0, 0, 0.5], ["Sb", "8d", 0.7603, 0.25, 0.125]], "relaxed_in": "r²SCAN", "starting_structure": "a calculated one from the Open Quantum Materials Database"}, "ground_state": {"method": "r²SCAN", "program": "dft", "energy_above_hull_meV_per_atom": 0, "magnetic_order": "none"}, "notes_on_the_results": {"notes": ["Without the coupling, neither edge is a threefold level that lies clear of the other bands, so no split-off energy is given.", "Spins at the valence edge: the band's two branches lie within 1 meV of each other. At Γ the level is fourfold, or nearly, so no one linear coefficient describes it. In the directions that were tried, a step of 0.004 Å⁻¹ parts the two levels nearest the gap as an α of up to 0.05 eV Å would, which doesn't count.", "Spins at the conduction edge: the band's two branches lie within 1 meV of each other. The edge lies 0.165 Å⁻¹ from the zone-boundary point k = (0, 0, 1), where time reversal makes them meet, and 48 meV lower than the band there. That is more than the splitting, so the edge has been moved by something else, and no linear coefficient describes it."]}, "run_times": {"this_property": ["r²SCAN+SOC single point with band energies (12 atoms, 32 k-points, with a search for the band edges over many further k-points): 61 s on 16 vCPUs (Intel Xeon)."]}}